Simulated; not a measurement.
{"formula": "C14H20MnN2O10", "space_group": "P-1", "property": "magnetocrystalline anisotropy and orbital moments", "method": {"name": "r²SCAN with spin–orbit coupling, in the projected form, by second variation", "program": "dft", "known_error": "On insulators with first-row d³ or high-spin d⁵ ions in our tests, it missed the measured anisotropy by up to 0.35 meV per magnetic atom. On eight of those in the DFT code, second variation missed by up to 0.13 meV, which was half of that crystal's measured value, and gave the wrong sign for one with a tiny anisotropy. r²SCAN has no unique form for spins that can tilt. On 60 random magnets with small cells, in the DFT code but with older PAW data and coarser k-meshes, the spin–orbit part in its multicollinear form, which we trust less, differed from the projected form's by a median of 21%, and had the other sign for 6. In the projected form, second variation came within 10% of self-consistent runs for 56 of the 58 of those that had both."}, "notes": ["These values belong to the calculated collinear order, which may well not be the real one, and another order would have others.", "The anisotropy is for 0 K, and includes the dipolar energy.", "The remaining notes are on the crystal's structure and ground state.", "Without a U, the gap in r²SCAN+rVV10 of a compound with moments on an open d shell can be several times too narrow.", "r²SCAN+rVV10 can choose the wrong magnetic order, or give one to a crystal that really has none."], "caution": "Some of these results are doubtful; see the notes after them.", "structure": {"cell": {"a": 5.345, "b": 8.487, "c": 9.933, "alpha": 105.63, "beta": 99.94, "gamma": 103.32}, "sites": [["N", "2i", 0.1396, 0.2749, 0.6188], ["H", "2i", 0.193, 0.2557, 0.8261], ["H", "2i", 0.1869, 0.3509, 0.1266], ["H", "2i", 0.225, 0.8344, 0.3533], ["H", "2i", 0.2637, 0.7905, 0.0615], ["H", "2i", 0.3254, 0.2517, 0.3108], ["H", "2i", 0.4214, 0.3116, 0.0548], ["H", "2i", 0.4338, 0.9657, 0.6188], ["H", "2i", 0.4607, 0.3986, 0.7989], ["H", "2i", 0.4804, 0.9684, 0.1388], ["H", "2i", 0.4986, 0.3765, 0.5784], ["Mn", "1a", 0, 0, 0], ["C", "2i", 0.0736, 0.8694, 0.6804], ["C", "2i", 0.1179, 0.8197, 0.4344], ["C", "2i", 0.1301, 0.4973, 0.84], ["C", "2i", 0.1968, 0.2307, 0.3811], ["C", "2i", 0.2273, 0.891, 0.5793], ["C", "2i", 0.2451, 0.3531, 0.7745], ["C", "2i", 0.294, 0.3004, 0.5273], ["O", "2i", 0.09, 0.5016, 0.226], ["O", "2i", 0.1752, 0.9379, 0.8167], ["O", "2i", 0.2533, 0.2575, 0.0741], ["O", "2i", 0.2712, 0.6009, 0.9606], ["O", "2i", 0.2898, 0.9099, 0.1217]], "relaxed_in": "r²SCAN+rVV10", "starting_structure": "a measured one from the Crystallography Open Database"}, "values": {"anisotropy_constant_MJ_per_m3": 0.0055, "anisotropy_energy_meV_per_magnetic_atom": 0.014, "easy_axis": "[1 0.03 0.01]", "hard_axis": "[0.29 −0.09 1]", "direction_is_clear_of_the_known_error": false, "spin_magnetisation_T": 0.14}, "ground_state": {"method": "r²SCAN+rVV10", "program": "dft", "energy_above_hull_meV_per_atom": 147, "magnetic_order": "ferromagnetic", "kind_of_order_is_decided_in_this_method": false}, "notes_on_the_results": {"notes": ["Spin–orbit coupling is added to the collinear state by second variation. In r²SCAN the spin moments within atomic spheres are Mn 4.24 μB. Without spin–orbit coupling, and on a rough k-mesh, the gap is about 2.1 eV.", "The easiest direction comes out as [1 0.03 0.01]. Spins along [0.40 1 0.33] cost 0.0139 meV per magnetic atom more, and along [0.29 −0.09 1], the hardest, 0.0359. The barrier between the first two is K = 0.0055 MJ/m³. K is less than semilocal functionals usually miss by in an insulator, so which direction is easier isn't settled.", "In meV per magnetic atom, the energy along [0.40 1 0.33] less that along [1 0.03 0.01] is made of −0.0031 from spin–orbit coupling in second variation and +0.0171 from the dipolar fields between the atoms (without a sample's shape). Half the change in each element's spin–orbit energy is N +0.0000, H +0.0000, Mn −0.0045, C −0.0001, O +0.0012. That splits what two elements cause together equally between them, and would add up to the first part if second order were exact.", "Orbital moments projected on orthogonalised (Löwdin) atomic orbitals are all under 0.002 μB.", "The anisotropy field 2|K|/M would be 0.096 T and the hardness 0.58, but no field, magnetic hardness or energy product is given as a value, since K's sign isn't settled.", "The dipolar part is summed over the spin density of the run without spin–orbit coupling. It leaves out each atom's field on itself, taking an atom to be all the points that lie nearest to it. With touching spheres as the atoms, it would be +0.0213 meV per magnetic atom, in place of +0.0171.", "In its projected form, r²SCAN sees the spin density only along the direction that is being tested, so a tilt of the spins away from that direction has no exchange field.", "The finest k-mesh has 240 points, with a smearing of 0.05 eV. The directions are compared by their free energies at that smearing. The PAW data and the cutoff, of 594 eV, are the defaults of the DFT code.", "The remaining notes are on the crystal's structure and ground state.", "Its volume ends 7% smaller and its cell's b ends 6% shorter than in the measured structure from which it began. The calculation leaves out thermal and zero-point expansion.", "The magnetic order is undecided, since the lowest states are too close to rank with confidence.", "The gap depends on the order: in r²SCAN+rVV10 and on the same k-points, another state, with opposed spins and no net moment, has a gap that is 0.11 eV wider."]}, "run_times": {"this_property": ["r²SCAN single point (47 atoms, 30 k-points, spin-polarised): 52 s on 4 vCPUs (Intel Xeon).", "NumPy and SciPy, dipolar sum over the spin density: 76 s on 4 vCPUs (Intel Xeon).", "r²SCAN single point with force-theorem magnetic anisotropy, continued from the converged state, 2 runs (47 atoms, 30 k-points, spin-polarised): 1.9 min and 6.6 min (240-point k-mesh for the non-self-consistent bands) on 4 vCPUs (Intel Xeon).", "Together these used 43 vCPU-minutes."]}}